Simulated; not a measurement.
{"material": "amorphous Hf₀.₆Ga₀.₄O₁.₁N₀.₄₇ on 4H-SiC", "family": "amorphous insulators on GaN and silicon carbide", "design": {"channel": "4H-SiC", "host": "Hf", "guest": "Ga", "share": 0.4, "nitrogen": 0.3}, "what": "one cell of amorphous Hf₀.₆Ga₀.₄O₁.₁N₀.₄₇", "formula": "Ga17Hf26N21O46", "method": "Quenched from the melt with the learned potential PET-MAD, which also gave the vibrations, and relaxed with its cell in r²SCAN (our DFT code). The gap with vibrations is from one snapshot, so its difference from the gap at rest is noisy. A gap is at Γ. It passes over one filled level for every 20 anions, and up to as many empty ones that are spread over fewer than ten atoms. The optical permittivity is from r²SCAN in VASP.", "check_against_measurements": {"summary": "Barriers for holes were compared with 18 photoemission values from three groups, mostly of simple oxides on GaN. A change of insulator within one group's values was 0.63 eV off, against 1.03 eV for predicting no change, but among the metal oxides alone it was hardly better than predicting no change. Barriers for electrons failed the same check (1.6 eV off, no better than no change), and oxynitrides, the interface's own dipole and the other properties are unchecked.", "properties": {"barrier for holes": {"bar": "missed, with an error in a change of 0.63 eV, where 0.5 was allowed and predicting no change gives 1.03", "least_change_taken_as_resolved": "0.65 eV"}}, "failed": {"barrier for electrons": "an error in a change of 1.63 eV, against a bar of 0.50 and 1.60 for predicting no change"}}, "known_limit": "Against 12 measured cases on GaN and SiC, ten of this method's conduction edges were within about 0.8 eV, as often high as low. MgO's was about 3 eV too low, and that of an oxide of Al and Ti 1.5 eV too high. So a change in the barrier for electrons between insulators was no better than predicting none.", "caveats": ["By our own rule, a cell is partly crystallised if its cations' strongest Bragg peak is over half a perfect crystal's. Glassy ones have 0.15 to 0.4 of it, and some lie between.", "The hybrid's gaps of these glasses can miss those of real films by about 2 eV either way. Silica's is 9.9 eV against a measured 8.9 (Afanas'ev and Stesmans, 2000), and MgO's barriers on GaN are 2.3 eV for holes and 0.1 for electrons, against a measured 1.2 and 2.8 (Supardan and colleagues, 2019)."], "quench_ps": 13.8, "partly_crystallised": false, "density_g_cm3": 7.923, "optical_permittivity_zz": 4.61, "gap_ev": {"r2scan": 3.147, "hse06": 3.977, "dielectric_dependent_pbe0": 4.442, "dielectric_dependent_pbe0_with_vibrations": 4.27}, "cations": {"Ga": {"anions_around": 4.235, "median_bond_angstrom": 1.903}, "Hf": {"anions_around": 5.962, "median_bond_angstrom": 2.122}}, "largest_force_left_ev_angstrom": 0.036, "structure_from_learned_potential": {"lattice_angstrom": [[11.295, 0.0, 0.0], [0.0, 11.295, 0.0], [0.0, 0.0, 11.295]], "sites_fractional": [["Ga", 0.6856, 0.116, 0.6724], ["O", 0.781, 0.2466, 0.7119], ["O", 0.9958, 0.6611, 0.8807], ["Hf", 0.7577, 0.5152, 0.3109], ["N", 0.9352, 0.3183, 0.5094], ["Hf", 0.855, 0.0581, 0.1563], ["O", 0.5194, 0.157, 0.687], ["O", 0.6202, 0.0236, 0.3553], ["Hf", 0.9395, 0.8471, 0.9437], ["N", 0.3058, 0.7444, 0.1446], ["O", 0.4463, 0.227, 0.3385], ["O", 0.1926, 0.0944, 0.8788], ["O", 0.6852, 0.0383, 0.8301], ["Hf", 0.7573, 0.3518, 0.5511], ["N", 0.109, 0.2693, 0.666], ["Hf", 0.9476, 0.763, 0.2583], ["Hf", 0.6309, 0.1231, 0.9772], ["Hf", 0.6259, 0.208, 0.3297], ["Hf", 0.5282, 0.4109, 0.0791], ["O", 0.7838, 0.2378, 0.9825], ["Hf", 0.8586, 0.3304, 0.1171], ["O", 0.9083, 0.4534, 0.7525], ["O", 0.9049, 0.4122, 0.2755], ["Hf", 0.4688, 0.4771, 0.4137], ["O", 0.1289, 0.4549, 0.4679], ["Hf", 0.0506, 0.3293, 0.3496], ["N", 0.6983, 0.0078, 0.0903], ["Ga", 0.3037, 0.5145, 0.8847], ["O", 0.1795, 0.9909, 0.104], ["Hf", 0.0445, 0.4276, 0.6205], ["N", 0.1789, 0.5288, 0.0252], ["N", 0.1134, 0.1658, 0.4047], ["Hf", 0.1519, 0.6875, 0.7397], ["Hf", 0.751, 0.6009, 0.0429], ["Hf", 0.1857, 0.7078, 0.0215], ["N", 0.2311, 0.7527, 0.5922], ["Ga", 0.2556, 0.8914, 0.2044], ["Ga", 0.2357, 0.0485, 0.3909], ["O", 0.0812, 0.9989, 0.6588], ["O", 0.166, 0.8994, 0.3538], ["N", 0.3472, 0.6199, 0.3761], ["O", 0.336, 0.2581, 0.8017], ["Ga", 0.3668, 0.1069, 0.867], ["N", 0.8495, 0.9173, 0.2673], ["N", 0.2506, 0.2419, 0.1271], ["Hf", 0.1182, 0.1473, 0.052], ["Ga", 0.3774, 0.7109, 0.5156], ["O", 0.5915, 0.3258, 0.8974], ["O", 0.723, 0.7883, 0.432], ["O", 0.5594, 0.8119, 0.2229], ["Ga", 0.1194, 0.7934, 0.4729], ["Ga", 0.4919, 0.9215, 0.3312], ["O", 0.5921, 0.5969, 0.3348], ["Ga", 0.1934, 0.5621, 0.3563], ["O", 0.7773, 0.2024, 0.2379], ["N", 0.8151, 0.6563, 0.2125], ["Ga", 0.9412, 0.9095, 0.6413], ["N", 0.3619, 0.003, 0.2698], ["N", 0.3371, 0.0759, 0.5219], ["N", 0.4168, 0.3686, 0.5542], ["N", 0.073, 0.2966, 0.9396], ["Hf", 0.3952, 0.1474, 0.1589], ["Hf", 0.76, 0.3694, 0.8457], ["O", 0.5584, 0.2404, 0.1435], ["O", 0.9537, 0.0089, 0.0107], ["O", 0.785, 0.7794, 0.0141], ["Hf", 0.0383, 0.4681, 0.9217], ["O", 0.3505, 0.9732, 0.7622], ["Hf", 0.0229, 0.1566, 0.5597], ["Ga", 0.6595, 0.6602, 0.4992], ["N", 0.5104, 0.6138, 0.5626], ["O", 0.4368, 0.5068, 0.7846], ["O", 0.1639, 0.5016, 0.7707], ["O", 0.378, 0.4127, 0.9877], ["O", 0.0762, 0.6778, 0.3542], ["Hf", 0.4565, 0.9855, 0.6164], ["O", 0.8739, 0.043, 0.5642], ["Ga", 0.1867, 0.9663, 0.7757], ["Ga", 0.3827, 0.2256, 0.4927], ["O", 0.7259, 0.6766, 0.6525], ["Ga", 0.708, 0.857, 0.1613], ["N", 0.6485, 0.9621, 0.6079], ["Ga", 0.1683, 0.2527, 0.8125], ["O", 0.117, 0.8402, 0.8541], ["O", 0.2816, 0.6812, 0.8669], ["N", 0.8616, 0.8401, 0.7712], ["O", 0.1591, 0.4388, 0.2538], ["Hf", 0.4797, 0.3383, 0.7239], ["O", 0.0107, 0.6258, 0.6408], ["O", 0.6475, 0.4236, 0.6863], ["Hf", 0.5725, 0.6196, 0.7399], ["O", 0.0296, 0.7733, 0.098], ["O", 0.6915, 0.1927, 0.5008], ["O", 0.6419, 0.3794, 0.392], ["N", 0.8726, 0.4658, 0.9965], ["Hf", 0.7563, 0.9515, 0.4522], ["O", 0.9873, 0.2063, 0.1648], ["N", 0.4221, 0.4643, 0.2159], ["Ga", 0.2664, 0.411, 0.1279], ["O", 0.5671, 0.7849, 0.7915], ["O", 0.9632, 0.8348, 0.4977], ["Ga", 0.692, 0.884, 0.7557], ["O", 0.4523, 0.8587, 0.4807], ["O", 0.7812, 0.5292, 0.4863], ["N", 0.4542, 0.0866, 0.9966], ["Hf", 0.8676, 0.6397, 0.7445], ["O", 0.5689, 0.5967, 0.0652], ["O", 0.704, 0.4358, 0.1505], ["Hf", 0.4537, 0.6531, 0.2085], ["O", 0.72, 0.5676, 0.8567]]}, "structure_after_r2scan": {"lattice_angstrom": [[11.141, 0.114, 0.134], [0.114, 11.386, -0.136], [0.134, -0.136, 11.332]], "sites_fractional": [["Ga", 0.6971, 0.1133, 0.6629], ["O", 0.7859, 0.2486, 0.7088], ["O", 0.9927, 0.6637, 0.8781], ["Hf", 0.7594, 0.5095, 0.3068], ["N", 0.9389, 0.3211, 0.5084], ["Hf", 0.8577, 0.0558, 0.1588], ["O", 0.5231, 0.1565, 0.6869], ["O", 0.6278, 0.0199, 0.3607], ["Hf", 0.9378, 0.8453, 0.9438], ["N", 0.3084, 0.7432, 0.147], ["O", 0.4444, 0.2282, 0.339], ["O", 0.1915, 0.0961, 0.8777], ["O", 0.6877, 0.0415, 0.825], ["Hf", 0.7551, 0.3545, 0.5488], ["N", 0.1077, 0.2716, 0.6692], ["Hf", 0.9457, 0.7559, 0.2529], ["Hf", 0.6338, 0.1252, 0.975], ["Hf", 0.6262, 0.2025, 0.3318], ["Hf", 0.53, 0.4057, 0.0787], ["O", 0.7868, 0.2378, 0.9763], ["Hf", 0.8669, 0.3264, 0.107], ["O", 0.9083, 0.4564, 0.751], ["O", 0.9051, 0.4026, 0.2718], ["Hf", 0.4673, 0.472, 0.4109], ["O", 0.1347, 0.4505, 0.4657], ["Hf", 0.0529, 0.3263, 0.3471], ["N", 0.6996, 0.0122, 0.0888], ["Ga", 0.3033, 0.5136, 0.8869], ["O", 0.1887, 0.993, 0.1053], ["Hf", 0.0472, 0.4298, 0.6192], ["N", 0.1782, 0.534, 0.0238], ["N", 0.1154, 0.1657, 0.4069], ["Hf", 0.15, 0.6878, 0.7418], ["Hf", 0.7482, 0.5989, 0.0435], ["Hf", 0.1916, 0.7113, 0.0226], ["N", 0.2222, 0.7591, 0.5939], ["Ga", 0.2608, 0.8924, 0.2062], ["Ga", 0.2393, 0.0471, 0.3952], ["O", 0.079, 0.0048, 0.6625], ["O", 0.168, 0.9001, 0.357], ["N", 0.3441, 0.6204, 0.378], ["O", 0.3337, 0.2592, 0.8018], ["Ga", 0.3701, 0.1097, 0.8626], ["N", 0.8477, 0.9122, 0.2631], ["N", 0.2503, 0.2431, 0.1316], ["Hf", 0.1232, 0.1452, 0.0534], ["Ga", 0.3737, 0.7129, 0.5168], ["O", 0.5919, 0.3271, 0.8982], ["O", 0.726, 0.7786, 0.427], ["O", 0.5615, 0.8098, 0.2226], ["Ga", 0.1129, 0.7988, 0.4733], ["Ga", 0.4969, 0.9223, 0.3352], ["O", 0.5899, 0.594, 0.3358], ["Ga", 0.1902, 0.5625, 0.3567], ["O", 0.7759, 0.2033, 0.2331], ["N", 0.8216, 0.6439, 0.208], ["Ga", 0.9367, 0.9216, 0.6527], ["N", 0.3668, 0.003, 0.2714], ["N", 0.3383, 0.0792, 0.5248], ["N", 0.4183, 0.3695, 0.5558], ["N", 0.0674, 0.2997, 0.9494], ["Hf", 0.3959, 0.1461, 0.1596], ["Hf", 0.7617, 0.3696, 0.8427], ["O", 0.5581, 0.238, 0.1429], ["O", 0.9573, 0.0055, 0.0111], ["O", 0.7827, 0.7775, 0.0187], ["Hf", 0.0389, 0.4705, 0.9195], ["O", 0.3529, 0.9729, 0.7597], ["Hf", 0.0205, 0.1613, 0.5627], ["Ga", 0.6562, 0.6583, 0.499], ["N", 0.5063, 0.615, 0.5654], ["O", 0.437, 0.5051, 0.7859], ["O", 0.1647, 0.5018, 0.7698], ["O", 0.3775, 0.4123, 0.9893], ["O", 0.0703, 0.6806, 0.3592], ["Hf", 0.4603, 0.9879, 0.6146], ["O", 0.8664, 0.0523, 0.5773], ["Ga", 0.1872, 0.9657, 0.7737], ["Ga", 0.3756, 0.2288, 0.4948], ["O", 0.7233, 0.6761, 0.651], ["Ga", 0.7042, 0.864, 0.1556], ["N", 0.6525, 0.9564, 0.6057], ["Ga", 0.1629, 0.2521, 0.8158], ["O", 0.1151, 0.8433, 0.8518], ["O", 0.2834, 0.6806, 0.8638], ["N", 0.8585, 0.8399, 0.7737], ["O", 0.1513, 0.4446, 0.2498], ["Hf", 0.4801, 0.3367, 0.7227], ["O", 0.0109, 0.6253, 0.6396], ["O", 0.6477, 0.4249, 0.688], ["Hf", 0.5685, 0.6214, 0.7422], ["O", 0.0305, 0.7735, 0.0956], ["O", 0.689, 0.1968, 0.5018], ["O", 0.6414, 0.3764, 0.3897], ["N", 0.8703, 0.4652, 0.992], ["Hf", 0.7696, 0.9362, 0.4519], ["O", 0.9895, 0.1989, 0.1676], ["N", 0.4197, 0.4611, 0.2189], ["Ga", 0.2656, 0.4122, 0.1276], ["O", 0.563, 0.7866, 0.7944], ["O", 0.953, 0.8504, 0.5023], ["Ga", 0.6869, 0.885, 0.7556], ["O", 0.4514, 0.8585, 0.481], ["O", 0.7785, 0.5259, 0.4829], ["N", 0.4544, 0.0898, 0.9931], ["Hf", 0.8636, 0.641, 0.7441], ["O", 0.5643, 0.5905, 0.0673], ["O", 0.7059, 0.4329, 0.1466], ["Hf", 0.4548, 0.6505, 0.2131], ["O", 0.718, 0.5723, 0.856]]}, "run_times": ["r²SCAN and HSE06 on the channel's crystal in our DFT code (8 atoms): 8 s on 16 vCPUs (Intel Xeon).", "melt, quench and vibrations of the glass with PET-MAD, 6 runs (110 atoms): 937 to 1,235 s each on 4 vCPUs (Intel Xeon).", "r²SCAN relaxation of the glass in our DFT code, 6 runs (110 atoms): 159 to 661 s each on 16 vCPUs (AMD EPYC, Intel Xeon).", "levels of the glass in our DFT code, once with HSE06 and twice with dielectric-dependent PBE0, 6 runs (110 atoms): 504 to 989 s each on 16 vCPUs (AMD EPYC, Intel Xeon).", "melt and quench of the insulator on the channel with PET-MAD, 10 runs (281 atoms): 1,004 to 1,650 s each on 16 vCPUs (AMD EPYC).", "r²SCAN relaxation of the stack in our DFT code, 10 runs (377 atoms): 273 to 536 s each on 16 vCPUs (AMD EPYC, Intel Xeon)."]}